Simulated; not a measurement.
{"series": "ScCpCl* → ScCl* + (Cp)* (Cp is cyclopentadienyl, C5H5), on the clean faces of conductors", "what_changes": "the face", "about": "These values are gathered from the members' own records, and the series may have further members that aren't given here. A pair of members is compared in the methods that have both. The methods disagree on it if two put it in opposite orders, each by more than any stated margin, and it's otherwise too close to tell if one is within that margin. Signs are counted likewise. A percentage is null where the mean size is within the margin. Agreement between methods doesn't show that they're right.", "quantities": [{"quantity": "the reaction's energy, in eV", "methods_and_checks": ["Plane-wave PAW DFT. rev-vdW-DF2 made the structures and vibrations, from starts that learned potentials proposed, and r²SCAN+rVV10, optB88-vdW and RPBE are single points on those structures. optB88-vdW is close kin to rev-vdW-DF2, so their agreement shows little, and RPBE has no dispersion, so it binds large fragments too weakly. A star marks what is adsorbed. Each fragment is alone in its cell on a clean face, where a film that grows is crowded and rough. Energies are electronic, with no zero-point energy unless they say so. Against 9 binding energies of H, O and small molecules on Ru, Rh and Ir, derived from measurements, the mean absolute error was 0.33 eV (29% of the mean size) in rev-vdW-DF2, 0.49 (43%) in r²SCAN+rVV10, 0.33 (29%) in optB88-vdW and 0.29 (25%) in RPBE. In rev-vdW-DF2, all of them were too strong. RPBE's error is mostly that of NH₃ and two alkanes, which it binds too weakly or not at all. In rev-vdW-DF2, 7 differences between them of over 0.2 eV (0.61 on average) were 25% off, and 100% had the right sign. So rev-vdW-DF2 missed our pass mark (0.2 eV and 25%, with differences under 50% off and 85% right in sign). Trends between faces are barely tested. No measured case had a halogen, a precursor or a large ligand, or was on Mo or a compound. In all 26 whole reactions that were checked against tabulated enthalpies (of metal halides, carbonyls and RuO₄), all four methods put the way from the gaseous precursor to the film too far uphill, by a mean 1.6 to 1.9 eV a molecule (47% to 57% of the mean size). Their spread doesn't show this error, and how it's shared among the steps is unknown."], "members": [{"member": "Al₃Sc(111)", "rev-vdW-DF2": 0.93, "r²SCAN+rVV10": 1.09, "optB88-vdW": 0.99, "RPBE": 1.27}, {"member": "ScSi(010)", "rev-vdW-DF2": 1.01, "r²SCAN+rVV10": 1.08, "optB88-vdW": 0.98, "RPBE": 0.96}], "agreement": {"margin": 0.05, "all methods but RPBE": {"on_each_member's_sign": {"agree": 2, "disagree": 0}, "on_each_pair's_order": {"agree": 0, "disagree": 0, "too_close_to_tell": 1}}, "all methods": {"on_each_member's_sign": {"agree": 2, "disagree": 0}, "on_each_pair's_order": {"agree": 0, "disagree": 1}}, "r²SCAN+rVV10 against rev-vdW-DF2": {"on_each_member's_sign": {"agree": 2, "disagree": 0}, "on_each_pair's_order": {"agree": 0, "disagree": 0, "too_close_to_tell": 1}, "mean_difference": 0.115, "mean_absolute_difference_as_percent_of_the_mean_size": 11.9, "mean_absolute_difference_in_changes_between_members_as_percent_of_their_mean_size": 112.5}, "optB88-vdW against rev-vdW-DF2": {"on_each_member's_sign": {"agree": 2, "disagree": 0}, "on_each_pair's_order": {"agree": 0, "disagree": 0, "too_close_to_tell": 1}, "mean_difference": 0.015, "mean_absolute_difference_as_percent_of_the_mean_size": 4.6, "mean_absolute_difference_in_changes_between_members_as_percent_of_their_mean_size": 112.5}, "RPBE against rev-vdW-DF2": {"on_each_member's_sign": {"agree": 2, "disagree": 0}, "on_each_pair's_order": {"agree": 0, "disagree": 1}, "mean_difference": 0.145, "mean_absolute_difference_as_percent_of_the_mean_size": 20.1, "mean_absolute_difference_in_changes_between_members_as_percent_of_their_mean_size": 487.5}}}, {"quantity": "the barrier, as the rise from the reactants to the highest of them, the top and the products, in eV", "methods_and_checks": ["Plane-wave PAW DFT. rev-vdW-DF2 made the structures and vibrations, from starts that learned potentials proposed, and r²SCAN+rVV10, optB88-vdW and RPBE are single points on those structures. optB88-vdW is close kin to rev-vdW-DF2, so their agreement shows little, and RPBE has no dispersion, so it binds large fragments too weakly. A star marks what is adsorbed. Each fragment is alone in its cell on a clean face, where a film that grows is crowded and rough. Energies are electronic, with no zero-point energy unless they say so. Against 15 barriers of small molecules on Ru, Rh, Ir and NiAl, derived from measurements (three are those of functionals that match molecular beams, one of them RPBE), the mean absolute error was 0.41 eV (46% of the mean size) in rev-vdW-DF2, 0.50 (55%) in r²SCAN+rVV10, 0.35 (39%) in optB88-vdW and 0.16 (18%) in RPBE. On average rev-vdW-DF2 put the 7 from the gas 0.56 eV (77%) too low, the 5 splittings on the surface 0.29 eV (31%) too low and the 3 recombinations 0.28 eV (22%) too high. In rev-vdW-DF2, 29 differences between them of over 0.2 eV (0.87 on average) were 58% off, and 86% had the right sign. So rev-vdW-DF2 missed our pass mark (0.2 eV and 25%, with differences under 50% off and 85% right in sign). RPBE met it. Trends between faces are barely tested. No measured case had a halogen, a precursor or a large ligand, or was on Mo or a silicide. In all 26 whole reactions that were checked against tabulated enthalpies (of metal halides, carbonyls and RuO₄), all four methods put the way from the gaseous precursor to the film too far uphill, by a mean 1.6 to 1.9 eV a molecule (47% to 57% of the mean size). Their spread doesn't show this error, and how it's shared among the steps is unknown."], "members": [{"member": "Al₃Sc(111)", "rev-vdW-DF2": 1.63, "r²SCAN+rVV10": 1.92, "optB88-vdW": 1.67, "RPBE": 1.96}, {"member": "ScSi(010)", "rev-vdW-DF2": 1.55, "r²SCAN+rVV10": 1.61, "optB88-vdW": 1.49, "RPBE": 1.52}], "agreement": {"margin": 0.05, "all methods but RPBE": {"on_each_member's_sign": {"agree": 2, "disagree": 0}, "on_each_pair's_order": {"agree": 1, "disagree": 0}}, "all methods": {"on_each_member's_sign": {"agree": 2, "disagree": 0}, "on_each_pair's_order": {"agree": 1, "disagree": 0}}, "r²SCAN+rVV10 against rev-vdW-DF2": {"on_each_member's_sign": {"agree": 2, "disagree": 0}, "on_each_pair's_order": {"agree": 1, "disagree": 0}, "mean_difference": 0.175, "mean_absolute_difference_as_percent_of_the_mean_size": 11.0, "mean_absolute_difference_in_changes_between_members_as_percent_of_their_mean_size": 287.5}, "optB88-vdW against rev-vdW-DF2": {"on_each_member's_sign": {"agree": 2, "disagree": 0}, "on_each_pair's_order": {"agree": 1, "disagree": 0}, "mean_difference": -0.01, "mean_absolute_difference_as_percent_of_the_mean_size": 3.1, "mean_absolute_difference_in_changes_between_members_as_percent_of_their_mean_size": 125.0}, "RPBE against rev-vdW-DF2": {"on_each_member's_sign": {"agree": 2, "disagree": 0}, "on_each_pair's_order": {"agree": 1, "disagree": 0}, "mean_difference": 0.15, "mean_absolute_difference_as_percent_of_the_mean_size": 11.3, "mean_absolute_difference_in_changes_between_members_as_percent_of_their_mean_size": 450.0}}}]}